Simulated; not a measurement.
{"material": "amorphous B₆₀H₂₈Si₁₂ at 1.875 g/cm³", "family": "covalent amorphous films", "design": {"base": "B", "second": "H", "second_percent": 28, "third": "Si", "third_percent": 12, "fourth": null, "fourth_percent": 0, "packing": 88}, "nominal_atomic_percent": {"B": 60.0, "H": 28.0, "Si": 12.0}, "method": "Learned potentials (NEPs) cooled 6 melts of about 125 atoms (starting temperature 2100 to 2300 K) at 4.8 to 19 K/ps, at the design's density. Of several coolings of each, the amorphous one of lowest energy was annealed by the learned potential PET-MAD. The amorphous ones were 6 from NEP89. r²SCAN+rVV10 then relaxed each glass's atoms at 0 K. Springs hindered gas molecules from forming while it was hot, and where there is Si they also hinder any O from bonding to C or H. The density is an input. So fast a quench leaves far more dangling bonds than a real film has, and the composition may really crystallise or unmix. VASP then calculated the cells in r²SCAN+rVV10 at one k-point, without spin. A cell counts as relaxed if no force is over 0.15 eV/Å. A learned potential proposes how the ions follow a strain or a field, and directions in which it slides are pinned. That can leave one cell's modulus a fifth too high. The moduli are Voigt's averages, an upper bound. Neighbours are counted within 0.4 Å of the sum of their covalent radii but not across four-membered rings, and their means are over the atoms other than hydrogen. The mean bond length averages each kind of bond's median, and leaves out bonds to hydrogen. The formation energy is from the elements' crystals and molecules, whose runs had their own cutoff and k-meshes, with no correction. The electrons' responses are plain r²SCAN's. The spectrum is of independent electrons on a finer mesh, with the empty bands raised by HSE06's shift. The index is at 633 nm, from ε∞ in a finite field, with that spectrum's dispersion. A defect's absorption can pull a cell's index below √ε∞.", "check_against_measurements": {"summary": "Against measurements on deposited films, at their measured densities, this method's mean error, and its root-mean-square error in a change, were: Young's modulus 15% high and 31% (9 cases, and 4 with no value); index 31% high and 76% (10 cases, and 7 with no value); dielectric constant κ 4% low and 23% (13 cases, and 1 with no value). Over amorphous materials of all sorts, they were 1% high and 2% for 50 bond lengths, and 1% high and 13% for 53 coordination numbers. The index did no better than predicting no change. No formation energy or thermal conductivity was compared.", "properties": {"Young's modulus": {"bar": "missed, with an error in a change of 31%, against a bar of 22% and 143% for predicting no change", "least_change_taken_as_resolved": "37%"}, "dielectric constant κ": {"bar": "missed, with an error in a change of 23%, against a bar of 15% and 40% for predicting no change", "least_change_taken_as_resolved": "27%"}, "mean bond length": {"bar": "missed, with an error in a change of 2.7% among films, against a bar of 2% and 22% for predicting no change", "least_change_taken_as_resolved": "4%"}, "mean coordination number": {"bar": "missed, with an error in a change of 13% (15% among films), against a bar of 10% and 69% for predicting no change", "least_change_taken_as_resolved": "17%"}}, "failed": {"refractive index": "an error in a change of 76%, against a bar of 3.5% and 18% for predicting no change"}}, "caution": "Some of these results are doubtful; see the notes after them.", "density_g_per_cm3": {"mean": 1.875, "standard_error": 0.0, "cells": 6}, "youngs_modulus_gpa": {"mean": 129.119, "standard_error": 3.155, "cells": 6}, "refractive_index": {"mean": 2.799, "standard_error": 0.163, "cells": 2}, "static_dielectric_constant": {"mean": 9.868, "standard_error": 0.096, "cells": 2}, "mean_coordination": {"mean": 5.654, "standard_error": 0.026, "cells": 6}, "mean_bond_length_angstrom": {"mean": 1.849, "standard_error": 0.003, "cells": 6}, "formation_energy_ev_per_atom": {"mean": 0.11, "standard_error": 0.008, "cells": 6}, "pressure_gpa": {"mean": 1.055, "standard_error": 0.245, "cells": 6}, "reuss_lower_bound_on_youngs_modulus_gpa": 121.886, "neighbours": {"B": {"B": {"number": 4.991, "median_distance_angstrom": 1.788}, "H": {"number": 0.458, "median_distance_angstrom": 1.192}, "Si": {"number": 0.527, "median_distance_angstrom": 2.033}}, "H": {"B": {"number": 0.981, "median_distance_angstrom": 1.192}, "Si": {"number": 0.138, "median_distance_angstrom": 1.674}}, "Si": {"B": {"number": 2.633, "median_distance_angstrom": 2.033}, "H": {"number": 0.322, "median_distance_angstrom": 1.674}, "Si": {"number": 1.089, "median_distance_angstrom": 2.369}}}, "notes_on_the_results": {"remarks": ["Cell 1 gave no response to a field. Its ε∞ was very uneven or far too large, as a level in the gap can make it, and is left out.", "Cell 4 gave no response to a field. Its ε∞ was very uneven or far too large, as a level in the gap can make it, and is left out.", "Cell 2's response to a field is kept, but is doubtful. Its gap in r²SCAN is under 0.25 eV on the spectrum's finer mesh, and defect levels often inflate such a cell's ε∞, which here is 8.0.", "Where a cell's gap on that mesh is over 0.25 eV, ε∞ is 7.8.", "HSE06's highest filled and lowest empty levels at Γ, which may be a defect's, lie 1.08, 0.80, 1.04, 0.55 eV apart in the cells. It puts the six levels on each side of the gap 0.54 eV further apart, on average, than r²SCAN does.", "The cells' own indices are 2.632, 2.957.", "These cells' mean spectrum absorbs at the index's wavelength (α is about 80,000 cm⁻¹), so that figure is the real part."]}, "run_times": ["melt and quenches on learned NEPs in LAMMPS, and an anneal on PET-MAD-S 1.6, 6 runs (125 atoms): 7,344 to 7,762 s each on 4 vCPUs (AMD EPYC).", "r²SCAN+rVV10 relaxation in VASP, 6 runs (125 atoms): 363 to 959 s each on 16 vCPUs (AMD EPYC, Intel Xeon).", "r²SCAN response to a field in VASP, 4 runs (125 atoms): 583 to 1,073 s each on 16 vCPUs (AMD EPYC).", "r²SCAN+rVV10 force constants in VASP, 4 runs (125 atoms): 403 to 610 s each on 16 vCPUs (AMD EPYC, Intel Xeon).", "r²SCAN+rVV10 elastic constants in VASP, 6 runs (125 atoms): 704 to 1,484 s each on 16 vCPUs (AMD EPYC).", "HSE06 levels in VASP, 4 runs (125 atoms): 58 to 87 s each on 16 vCPUs (AMD EPYC).", "r²SCAN optical spectrum in VASP, 4 runs (125 atoms): 275 to 445 s each on 16 vCPUs (AMD EPYC)."]}